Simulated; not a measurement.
{"material": "amorphous Ba₀.₆Y₀.₄O₁.₂ on SiGe₃", "family": "amorphous insulators on silicon, germanium and other cubic channels", "design": {"channel": "SiGe3", "host": "Ba", "guest": "Y", "share": 0.4, "nitrogen": 0}, "what": "one periodic stack of amorphous Ba₀.₆Y₀.₄O₁.₂ and SiGe₃(001), with two interfaces", "formula": "Ba30Y20Ge64O76Si24", "method": "A stack is periodic, with two abrupt interfaces on SiGe₃(001), and has no native oxide, interlayer, hydrogen or fixed charge. The insulator has just enough extra anions to take the electrons of the faces' cut bonds. The channel is an unstrained, ordered cell of eight atoms, and not a random alloy. The insulator was melted and quenched between the faces by the learned potential PET-MAD, with every mass set to 25 u, under restraints that keep the channel whole, its back bonds free of anions, the anions apart and the film unpolarised. Then r²SCAN relaxed it for up to about eight steps at one k-point, with the channel's inner planes held, and lined up the two sides by the potentials at their atoms. The insulator's edges are medians over 6 cells of the glass alone, which PET-MAD quenched and r²SCAN relaxed. They are from PBE0 with 1/ε∞ of exact exchange, in one snapshot of PET-MAD's zero-point and 300 K vibrations. The channel's edges are HSE06's at r²SCAN's lattice, with the valence edge raised as spin–orbit coupling raises r²SCAN's. The code is our DFT code, but for the channel's lattice and spin–orbit shift and the glass's ε∞, which are VASP's.", "check_against_measurements": {"summary": "This method failed its check, against internal photoemission from one group on 12 channels and photoemission from seven groups on silicon. Between channels, a change in the insulator's conduction edge over the channel's valence edge was 0.68 eV off (root mean square), where 0.5 was allowed and predicting no change gives 0.70. A change of insulator was 0.69 eV off for electrons, against 0.64, and 0.87 for holes, against 0.92. Without silica, both were about twice as far off as predicting no change. Against internal photoemission, the conduction edges of insulators other than silica lay 0.5 eV too low on silicon, on average, and 0.5 eV too high on germanium. Barriers for holes were 0.7 eV too high on average, and Al₂O₃'s and HfO₂'s on silicon 0.9 to 2.3 eV too high. Nine of the alloy channels weren't compared, SiGe among them. The channel's gap, which the barrier for electrons subtracts, is unchecked, as are the density, the permittivity and the bonds.", "properties": {}}, "caveats": ["The potential feels no long-range field, and it sets where the ions near the interface end up, and so the interface's dipole. Melting eight pairs again in r²SCAN moved their mean barriers by up to 0.7 eV, and the standard errors leave that out.", "A stack has a gap if r²SCAN gives it over 0.3 eV at its one k-point. The others are averaged in, and the mean is unsound if they are the majority.", "By our own rule, a cell is partly crystallised if its cations' strongest Bragg peak is over half a perfect crystal's. Glassy ones have 0.15 to 0.4 of it, and some lie between.", "The hybrid's gaps of these glasses can miss those of real films by about 2 eV either way. Silica's is 9.9 eV against a measured 8.9 (Afanas'ev and Stesmans, 2000)."], "this_stack": {"electron_barrier_ev": 2.344, "hole_barrier_ev": 1.263, "r2scan_gap_at_one_k_point_ev": 0.224}, "mean_of_all_stacks": {"electron_barrier_ev": 1.89, "hole_barrier_ev": 1.717, "percent_with_a_gap": 70.0}, "partly_crystallised": false, "strongest_bragg_peak_of_the_cations": 0.37, "mean_atom_of_the_channel_faces": {"bonds_to_insulator_anions": 1.938, "bonds_to_insulator_cations": 0.0, "bonds_along_the_face": 0.0, "share_with_under_four_bonds": 0.062}, "largest_force_left_ev_angstrom": 0.115, "quench_ps": 14.1, "structure_from_learned_potential": {"lattice_angstrom": [[11.229, 0.0, 0.0], [0.0, 11.229, 0.0], [0.0, 0.0, 37.032]], "sites_fractional": [["Ge", 0.982, 0.9859, 0.378], ["Ge", 0.2697, 0.2763, 0.3765], ["Ge", 0.0265, 0.5208, 0.3754], ["Ge", 0.2308, 0.7377, 0.3804], ["Ge", 0.5273, 0.0206, 0.3828], ["Ge", 0.7369, 0.2469, 0.3791], ["Ge", 0.4944, 0.4761, 0.381], ["Ge", 0.7723, 0.779, 0.3775], ["Ge", 0.3779, 0.1216, 0.3431], ["Ge", 0.3784, 0.6248, 0.3445], ["Ge", 0.8731, 0.1289, 0.3411], ["Ge", 0.8758, 0.6294, 0.3401], ["Si", 0.1351, 0.3839, 0.338], ["Si", 0.1267, 0.8776, 0.3412], ["Si", 0.6268, 0.3776, 0.3395], ["Si", 0.6307, 0.8866, 0.3413], ["Si", 0.2508, 0.0003, 0.3048], ["Si", 0.2571, 0.5065, 0.3031], ["Si", 0.7512, 0.0038, 0.3032], ["Si", 0.7507, 0.5014, 0.3038], ["Ge", 0.0038, 0.254, 0.3041], ["Ge", 0.0038, 0.7541, 0.303], ["Ge", 0.5009, 0.2495, 0.3037], ["Ge", 0.5036, 0.7539, 0.3059], ["Ge", 0.1264, 0.1236, 0.2653], ["Ge", 0.3736, 0.3764, 0.2653], ["Ge", 0.1264, 0.6236, 0.2653], ["Ge", 0.3736, 0.8764, 0.2653], ["Ge", 0.6264, 0.1236, 0.2653], ["Ge", 0.8736, 0.3764, 0.2653], ["Ge", 0.6264, 0.6236, 0.2653], ["Ge", 0.8736, 0.8764, 0.2653], ["Ge", 0.0014, 0.9986, 0.2266], ["Ge", 0.2486, 0.2514, 0.2266], ["Ge", 0.0014, 0.4986, 0.2266], ["Ge", 0.2486, 0.7514, 0.2266], ["Ge", 0.5014, 0.9986, 0.2266], ["Ge", 0.7486, 0.2514, 0.2266], ["Ge", 0.5014, 0.4986, 0.2266], ["Ge", 0.7486, 0.7514, 0.2266], ["Ge", 0.3736, 0.1236, 0.1887], ["Ge", 0.3736, 0.6236, 0.1887], ["Ge", 0.8736, 0.1236, 0.1887], ["Ge", 0.8736, 0.6236, 0.1887], ["Si", 0.1264, 0.3764, 0.1887], ["Si", 0.1264, 0.8764, 0.1887], ["Si", 0.6264, 0.3764, 0.1887], ["Si", 0.6264, 0.8764, 0.1887], ["Si", 0.2486, 0.9986, 0.1516], ["Si", 0.2486, 0.4986, 0.1516], ["Si", 0.7486, 0.9986, 0.1516], ["Si", 0.7486, 0.4986, 0.1516], ["Ge", 0.0014, 0.2514, 0.1516], ["Ge", 0.0014, 0.7514, 0.1516], ["Ge", 0.5014, 0.2514, 0.1516], ["Ge", 0.5014, 0.7514, 0.1516], ["Ge", 0.1264, 0.1236, 0.1137], ["Ge", 0.3736, 0.3764, 0.1137], ["Ge", 0.1264, 0.6236, 0.1137], ["Ge", 0.3736, 0.8764, 0.1137], ["Ge", 0.6264, 0.1236, 0.1137], ["Ge", 0.8736, 0.3764, 0.1137], ["Ge", 0.6264, 0.6236, 0.1137], ["Ge", 0.8736, 0.8764, 0.1137], ["Ge", 0.9972, 0.0017, 0.0759], ["Ge", 0.2499, 0.2494, 0.0733], ["Ge", 0.002, 0.4982, 0.0738], ["Ge", 0.2493, 0.7514, 0.0736], ["Ge", 0.5, 0.9982, 0.0724], ["Ge", 0.7496, 0.2494, 0.073], ["Ge", 0.5033, 0.4968, 0.0755], ["Ge", 0.7493, 0.7499, 0.0761], ["Ge", 0.3668, 0.1179, 0.0327], ["Ge", 0.3741, 0.616, 0.0379], ["Ge", 0.8722, 0.1173, 0.0351], ["Ge", 0.8672, 0.6215, 0.0378], ["Si", 0.1259, 0.3752, 0.0354], ["Si", 0.1193, 0.8811, 0.0384], ["Si", 0.6306, 0.3829, 0.0359], ["Si", 0.6313, 0.8699, 0.0372], ["Si", 0.2059, 0.0153, 0.9968], ["Si", 0.2685, 0.4854, 0.9981], ["Si", 0.7662, 0.9688, 0.998], ["Si", 0.7349, 0.5213, 0.9964], ["Ge", 0.0023, 0.2454, 0.9973], ["Ge", 0.9786, 0.7674, 0.0021], ["Ge", 0.4841, 0.2754, 0.9999], ["Ge", 0.5202, 0.7227, 0.0016], ["O", 0.9227, 0.1746, 0.4815], ["O", 0.7849, 0.9372, 0.4878], ["O", 0.2902, 0.9805, 0.6022], ["O", 0.3664, 0.8045, 0.723], ["O", 0.3063, 0.1382, 0.9046], ["Ba", 0.4076, 0.0696, 0.5407], ["O", 0.9669, 0.4602, 0.4154], ["O", 0.6328, 0.1364, 0.3951], ["O", 0.6727, 0.5041, 0.5473], ["O", 0.0401, 0.4866, 0.815], ["O", 0.695, 0.0241, 0.9653], ["Ba", 0.2038, 0.3308, 0.7885], ["O", 0.2044, 0.2287, 0.4168], ["O", 0.8181, 0.4693, 0.9648], ["Ba", 0.631, 0.2104, 0.6481], ["O", 0.447, 0.4654, 0.5934], ["Y", 0.7853, 0.7484, 0.5066], ["Ba", 0.4604, 0.5482, 0.8288], ["Ba", 0.494, 0.7269, 0.4504], ["O", 0.2219, 0.5524, 0.9622], ["Ba", 0.2642, 0.7722, 0.63], ["O", 0.5646, 0.5023, 0.4226], ["O", 0.7025, 0.0787, 0.8721], ["O", 0.3668, 0.3836, 0.9867], ["O", 0.8324, 0.1688, 0.7984], ["O", 0.3868, 0.852, 0.8947], ["O", 0.0289, 0.0506, 0.4191], ["O", 0.9912, 0.3662, 0.5552], ["Ba", 0.7544, 0.2208, 0.9312], ["Y", 0.4003, 0.8297, 0.7791], ["O", 0.4208, 0.9819, 0.8132], ["O", 0.3817, 0.3725, 0.3961], ["Y", 0.9637, 0.9751, 0.4737], ["Ba", 0.0685, 0.8696, 0.5569], ["O", 0.3785, 0.4477, 0.7663], ["Y", 0.0877, 0.2066, 0.5304], ["Ba", 0.6302, 0.2325, 0.8293], ["O", 0.7457, 0.6997, 0.8624], ["O", 0.2758, 0.7948, 0.4216], ["Ba", 0.8198, 0.3684, 0.513], ["O", 0.2611, 0.232, 0.5564], ["O", 0.7071, 0.6206, 0.6297], ["O", 0.086, 0.1948, 0.8567], ["Ba", 0.8162, 0.4883, 0.6766], ["Y", 0.0607, 0.2578, 0.6934], ["O", 0.8679, 0.8725, 0.9849], ["O", 0.0296, 0.7085, 0.9611], ["O", 0.4445, 0.7791, 0.9649], ["Y", 0.9336, 0.2738, 0.6064], ["Y", 0.0153, 0.5086, 0.9467], ["Ba", 0.8812, 0.3953, 0.7751], ["Ba", 0.2256, 0.617, 0.7303], ["Ba", 0.5816, 0.5534, 0.744], ["Ba", 0.9213, 0.8115, 0.9013], ["O", 0.9606, 0.0537, 0.91], ["Ba", 0.1759, 0.4668, 0.5938], ["O", 0.546, 0.2465, 0.5119], ["O", 0.1153, 0.401, 0.7282], ["O", 0.8183, 0.568, 0.4776], ["Ba", 0.3734, 0.3603, 0.9115], ["O", 0.4792, 0.7542, 0.6232], ["O", 0.1413, 0.0311, 0.5004], ["Ba", 0.6719, 0.8355, 0.6008], ["O", 0.8515, 0.9082, 0.7428], ["O", 0.8038, 0.5724, 0.7397], ["O", 0.5333, 0.2399, 0.9567], ["Ba", 0.3605, 0.3715, 0.4736], ["O", 0.1462, 0.7627, 0.8864], ["O", 0.8862, 0.2349, 0.6685], ["O", 0.3305, 0.5634, 0.6687], ["Ba", 0.5859, 0.8752, 0.8568], ["Ba", 0.3604, 0.3538, 0.6958], ["Ba", 0.2565, 0.0122, 0.441], ["O", 0.0954, 0.346, 0.9237], ["O", 0.9658, 0.5492, 0.8934], ["Ba", 0.6722, 0.1118, 0.4677], ["O", 0.5599, 0.7367, 0.792], ["Y", 0.5687, 0.3415, 0.5653], ["O", 0.9945, 0.7954, 0.4943], ["O", 0.4947, 0.1786, 0.5923], ["O", 0.9947, 0.1158, 0.5757], ["Y", 0.8979, 0.1066, 0.8561], ["O", 0.4884, 0.9786, 0.4266], ["O", 0.3452, 0.5808, 0.4853], ["O", 0.9627, 0.9466, 0.8265], ["O", 0.1247, 0.1311, 0.9849], ["O", 0.5787, 0.4365, 0.6817], ["O", 0.7123, 0.7032, 0.414], ["Y", 0.0343, 0.3801, 0.867], ["Y", 0.9428, 0.0341, 0.774], ["Y", 0.3049, 0.1626, 0.6163], ["O", 0.0573, 0.126, 0.7354], ["Y", 0.8132, 0.552, 0.5862], ["O", 0.1604, 0.2694, 0.6432], ["Ba", 0.4647, 0.0133, 0.9396], ["O", 0.6796, 0.9806, 0.6554], ["O", 0.6956, 0.4666, 0.8102], ["Ba", 0.4679, 0.939, 0.6761], ["Y", 0.2694, 0.7662, 0.932], ["O", 0.6304, 0.6144, 0.9841], ["O", 0.7457, 0.3193, 0.5941], ["Y", 0.7467, 0.5046, 0.8664], ["O", 0.116, 0.3504, 0.4806], ["Ba", 0.2389, 0.9704, 0.8529], ["Ba", 0.4394, 0.6446, 0.546], ["Y", 0.1217, 0.1538, 0.9192], ["Y", 0.1491, 0.6292, 0.8428], ["O", 0.253, 0.4795, 0.8582], ["Ba", 0.7992, 0.7378, 0.7875], ["O", 0.5747, 0.4185, 0.878], ["O", 0.88, 0.8789, 0.3971], ["Y", 0.0176, 0.2702, 0.4393], ["O", 0.1245, 0.6276, 0.396], ["O", 0.8451, 0.7336, 0.5633], ["O", 0.2361, 0.9435, 0.9604], ["O", 0.8473, 0.3195, 0.8687], ["O", 0.7847, 0.3048, 0.4212], ["O", 0.2638, 0.7128, 0.8029], ["Ba", 0.1138, 0.6093, 0.474], ["O", 0.5884, 0.7736, 0.5119], ["Ba", 0.8717, 0.9893, 0.6822], ["Y", 0.7687, 0.518, 0.4271], ["Y", 0.5085, 0.5649, 0.6398], ["O", 0.9554, 0.4752, 0.6221], ["O", 0.2073, 0.6884, 0.5727], ["O", 0.4092, 0.1556, 0.668]]}, "structure_after_r2scan": {"lattice_angstrom": [[11.229, 0.0, 0.0], [0.0, 11.229, 0.0], [0.0, 0.0, 37.032]], "sites_fractional": [["Ge", 0.9844, 0.9813, 0.3767], ["Ge", 0.2683, 0.271, 0.3751], ["Ge", 0.0287, 0.5153, 0.3762], ["Ge", 0.2261, 0.7344, 0.3795], ["Ge", 0.5247, 0.0144, 0.3809], ["Ge", 0.7312, 0.2376, 0.3792], ["Ge", 0.493, 0.4683, 0.3775], ["Ge", 0.774, 0.7736, 0.3804], ["Ge", 0.3756, 0.117, 0.342], ["Ge", 0.3763, 0.6222, 0.3442], ["Ge", 0.8723, 0.1251, 0.3415], ["Ge", 0.8749, 0.6241, 0.3415], ["Si", 0.135, 0.3818, 0.3376], ["Si", 0.125, 0.8723, 0.3399], ["Si", 0.6275, 0.3697, 0.3381], ["Si", 0.6337, 0.8798, 0.342], ["Si", 0.2485, 0.9973, 0.3038], ["Si", 0.2561, 0.5053, 0.3025], ["Si", 0.7502, 0.001, 0.3031], ["Si", 0.7499, 0.4994, 0.3035], ["Ge", 0.0023, 0.2525, 0.3039], ["Ge", 0.9999, 0.7498, 0.3027], ["Ge", 0.4986, 0.2457, 0.3027], ["Ge", 0.5031, 0.7519, 0.3055], ["Ge", 0.1264, 0.1236, 0.2653], ["Ge", 0.3736, 0.3764, 0.2653], ["Ge", 0.1264, 0.6236, 0.2653], ["Ge", 0.3736, 0.8764, 0.2653], ["Ge", 0.6264, 0.1236, 0.2653], ["Ge", 0.8736, 0.3764, 0.2653], ["Ge", 0.6264, 0.6236, 0.2653], ["Ge", 0.8736, 0.8764, 0.2653], ["Ge", 0.0014, 0.9986, 0.2266], ["Ge", 0.2486, 0.2514, 0.2266], ["Ge", 0.0014, 0.4986, 0.2266], ["Ge", 0.2486, 0.7514, 0.2266], ["Ge", 0.5014, 0.9986, 0.2266], ["Ge", 0.7486, 0.2514, 0.2266], ["Ge", 0.5014, 0.4986, 0.2266], ["Ge", 0.7486, 0.7514, 0.2266], ["Ge", 0.3736, 0.1236, 0.1887], ["Ge", 0.3736, 0.6236, 0.1887], ["Ge", 0.8736, 0.1236, 0.1887], ["Ge", 0.8736, 0.6236, 0.1887], ["Si", 0.1264, 0.3764, 0.1887], ["Si", 0.1264, 0.8764, 0.1887], ["Si", 0.6264, 0.3764, 0.1887], ["Si", 0.6264, 0.8764, 0.1887], ["Si", 0.2486, 0.9986, 0.1516], ["Si", 0.2486, 0.4986, 0.1516], ["Si", 0.7486, 0.9986, 0.1516], ["Si", 0.7486, 0.4986, 0.1516], ["Ge", 0.0014, 0.2514, 0.1516], ["Ge", 0.0014, 0.7514, 0.1516], ["Ge", 0.5014, 0.2514, 0.1516], ["Ge", 0.5014, 0.7514, 0.1516], ["Ge", 0.1264, 0.1236, 0.1137], ["Ge", 0.3736, 0.3764, 0.1137], ["Ge", 0.1264, 0.6236, 0.1137], ["Ge", 0.3736, 0.8764, 0.1137], ["Ge", 0.6264, 0.1236, 0.1137], ["Ge", 0.8736, 0.3764, 0.1137], ["Ge", 0.6264, 0.6236, 0.1137], ["Ge", 0.8736, 0.8764, 0.1137], ["Ge", 0.9975, 0.0033, 0.0756], ["Ge", 0.2518, 0.2472, 0.0736], ["Ge", 0.9991, 0.5017, 0.0746], ["Ge", 0.2484, 0.7521, 0.0744], ["Ge", 0.4994, 0.9994, 0.073], ["Ge", 0.7463, 0.2536, 0.0738], ["Ge", 0.5007, 0.4987, 0.0758], ["Ge", 0.749, 0.7513, 0.0763], ["Ge", 0.3704, 0.1201, 0.0319], ["Ge", 0.3738, 0.6206, 0.0377], ["Ge", 0.8597, 0.1161, 0.0348], ["Ge", 0.8689, 0.6258, 0.0375], ["Si", 0.1354, 0.389, 0.0372], ["Si", 0.1206, 0.8816, 0.0388], ["Si", 0.628, 0.3854, 0.0366], ["Si", 0.6283, 0.8706, 0.0375], ["Si", 0.2108, 0.0139, 0.9983], ["Si", 0.2736, 0.4891, 0.9972], ["Si", 0.7598, 0.9643, 0.9968], ["Si", 0.7333, 0.5227, 0.9984], ["Ge", 0.0238, 0.2332, 0.0101], ["Ge", 0.9809, 0.7736, 0.002], ["Ge", 0.4876, 0.2784, 0.9993], ["Ge", 0.5202, 0.7254, 0.0008], ["O", 0.9121, 0.1501, 0.4781], ["O", 0.7777, 0.9164, 0.4878], ["O", 0.2581, 0.9466, 0.6084], ["O", 0.3812, 0.7699, 0.7235], ["O", 0.3054, 0.1513, 0.9081], ["Ba", 0.3552, 0.0302, 0.543], ["O", 0.9701, 0.4487, 0.4151], ["O", 0.626, 0.1304, 0.3958], ["O", 0.6295, 0.4619, 0.5438], ["O", 0.0353, 0.4919, 0.8169], ["O", 0.6918, 0.0211, 0.964], ["Ba", 0.1966, 0.3352, 0.7918], ["O", 0.2021, 0.2252, 0.4152], ["O", 0.817, 0.4666, 0.9675], ["Ba", 0.6018, 0.1712, 0.6475], ["O", 0.4043, 0.4249, 0.5903], ["Y", 0.769, 0.7248, 0.5012], ["Ba", 0.4624, 0.5426, 0.8237], ["Ba", 0.4755, 0.7041, 0.4462], ["O", 0.2195, 0.5511, 0.9618], ["Ba", 0.233, 0.7254, 0.6204], ["O", 0.5703, 0.5014, 0.417], ["O", 0.7099, 0.0867, 0.8711], ["O", 0.3691, 0.3857, 0.9866], ["O", 0.8448, 0.1781, 0.7977], ["O", 0.3825, 0.8612, 0.895], ["O", 0.0353, 0.0439, 0.4174], ["O", 0.9436, 0.3327, 0.5497], ["Ba", 0.7586, 0.2183, 0.929], ["Y", 0.3914, 0.8278, 0.7787], ["O", 0.4082, 0.981, 0.8128], ["O", 0.3828, 0.3652, 0.394], ["Y", 0.9522, 0.9502, 0.4691], ["Ba", 0.0238, 0.8438, 0.555], ["O", 0.3643, 0.4531, 0.7632], ["Y", 0.053, 0.1766, 0.5285], ["Ba", 0.6422, 0.2481, 0.8293], ["O", 0.7444, 0.7109, 0.8631], ["O", 0.272, 0.8012, 0.4189], ["Ba", 0.773, 0.3288, 0.5067], ["O", 0.2166, 0.1993, 0.5614], ["O", 0.6758, 0.5817, 0.6238], ["O", 0.0892, 0.2103, 0.8608], ["Ba", 0.7808, 0.4521, 0.6727], ["Y", 0.0317, 0.2338, 0.6916], ["O", 0.8662, 0.8734, 0.9851], ["O", 0.0359, 0.7198, 0.9611], ["O", 0.4427, 0.7775, 0.964], ["Y", 0.888, 0.2386, 0.602], ["Y", 0.0061, 0.5214, 0.949], ["Ba", 0.8743, 0.4048, 0.7733], ["Ba", 0.2182, 0.6021, 0.73], ["Ba", 0.5407, 0.5769, 0.7282], ["Ba", 0.9188, 0.8222, 0.899], ["O", 0.9599, 0.0604, 0.9104], ["Ba", 0.145, 0.4206, 0.5899], ["O", 0.5036, 0.2038, 0.51], ["O", 0.0892, 0.3677, 0.7315], ["O", 0.8039, 0.5358, 0.4777], ["Ba", 0.381, 0.3699, 0.9106], ["O", 0.4479, 0.7121, 0.6106], ["O", 0.1219, 0.0035, 0.4999], ["Ba", 0.6483, 0.802, 0.5979], ["O", 0.8185, 0.9019, 0.7481], ["O", 0.7659, 0.5594, 0.7339], ["O", 0.5384, 0.2446, 0.9566], ["Ba", 0.3434, 0.3444, 0.47], ["O", 0.1431, 0.7676, 0.8858], ["O", 0.8603, 0.2046, 0.6637], ["O", 0.3193, 0.5512, 0.6688], ["Ba", 0.5803, 0.883, 0.8549], ["Ba", 0.3359, 0.329, 0.6952], ["Ba", 0.2544, 0.0091, 0.4423], ["O", 0.059, 0.3424, 0.9321], ["O", 0.9558, 0.5568, 0.8963], ["Ba", 0.6394, 0.0645, 0.4697], ["O", 0.5441, 0.7327, 0.7952], ["Y", 0.5271, 0.2986, 0.5635], ["O", 0.9736, 0.7708, 0.4914], ["O", 0.4581, 0.1391, 0.5922], ["O", 0.9567, 0.0825, 0.5721], ["Y", 0.9058, 0.1182, 0.8547], ["O", 0.4819, 0.9646, 0.4234], ["O", 0.3308, 0.5557, 0.4809], ["O", 0.9841, 0.9652, 0.8266], ["O", 0.1231, 0.1303, 0.9876], ["O", 0.5502, 0.407, 0.6767], ["O", 0.7235, 0.7045, 0.4194], ["Y", 0.0275, 0.3918, 0.8698], ["Y", 0.931, 0.0254, 0.7726], ["Y", 0.2763, 0.1339, 0.6193], ["O", 0.0222, 0.0773, 0.7234], ["Y", 0.7812, 0.5128, 0.5801], ["O", 0.152, 0.2572, 0.6472], ["Ba", 0.4617, 0.0196, 0.9388], ["O", 0.6498, 0.9413, 0.6529], ["O", 0.7051, 0.4837, 0.814], ["Ba", 0.4307, 0.9026, 0.6689], ["Y", 0.2665, 0.7716, 0.9306], ["O", 0.6323, 0.6175, 0.9848], ["O", 0.7041, 0.2785, 0.5907], ["Y", 0.7461, 0.5154, 0.8691], ["O", 0.1111, 0.3176, 0.4817], ["Ba", 0.2311, 0.9794, 0.8531], ["Ba", 0.4337, 0.6084, 0.5412], ["Y", 0.1189, 0.1613, 0.9201], ["Y", 0.1484, 0.6346, 0.8423], ["O", 0.2471, 0.4847, 0.8606], ["Ba", 0.7713, 0.7143, 0.7869], ["O", 0.5756, 0.4201, 0.8783], ["O", 0.8822, 0.878, 0.398], ["Y", 0.0104, 0.254, 0.4387], ["O", 0.1214, 0.6261, 0.3959], ["O", 0.8165, 0.6962, 0.5582], ["O", 0.2375, 0.9483, 0.9609], ["O", 0.8456, 0.3266, 0.8689], ["O", 0.7831, 0.3007, 0.4196], ["O", 0.2579, 0.7082, 0.8009], ["Ba", 0.1004, 0.5797, 0.4875], ["O", 0.5721, 0.7505, 0.5052], ["Ba", 0.8451, 0.9587, 0.6841], ["Y", 0.772, 0.51, 0.4249], ["Y", 0.4799, 0.5286, 0.6335], ["O", 0.9178, 0.4365, 0.6171], ["O", 0.1697, 0.6495, 0.5613], ["O", 0.3861, 0.1264, 0.6692]]}, "definitions": "The barrier for holes is the channel's valence edge less the insulator's, and that for electrons is the insulator's conduction edge less the channel's. By our own rule, the glass's valence edge passes over one filled level for every 20 anions, which in oxides usually puts it 0.2 to 0.7 eV under the highest, and with nitrogen can put it further. Its conduction edge passes over up to as many empty levels that are spread over fewer than ten atoms.", "run_times": ["r²SCAN and HSE06 on the channel's crystal in our DFT code (8 atoms): 227 s on 16 vCPUs (AMD EPYC).", "melt, quench and vibrations of the glass with PET-MAD, 6 runs (88 atoms): 1,200 to 1,798 s each on 4 vCPUs (AMD EPYC).", "r²SCAN relaxation of the glass in our DFT code, 6 runs (88 atoms): 262 to 971 s each on 16 vCPUs (AMD EPYC, Intel Xeon).", "levels of the glass in our DFT code, once with HSE06 and twice with dielectric-dependent PBE0, 6 runs (88 atoms): 263 to 503 s each on 16 vCPUs (AMD EPYC, Intel Xeon).", "melt and quench of the insulator on the channel with PET-MAD, 10 runs (214 atoms): 664 to 1,320 s each on 16 vCPUs (AMD EPYC, Intel Xeon).", "r²SCAN relaxation of the stack in our DFT code, 10 runs (214 atoms): 333 to 560 s each on 16 vCPUs (AMD EPYC, Intel Xeon)."]}